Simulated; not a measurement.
{"formula": "ScNiRhIn", "space_group": "F-43m", "property": "Bader charges", "method": {"name": "r²SCAN, with Bader's analysis of the density", "program": "our DFT code", "known_error": "In our tests on over 100 crystals, our DFT code's and VASP's mean charges of an element differed by 0.01 e in the median, and by about 0.3 e at most, in perchlorates, where our DFT code's match a calculation with all the electrons."}, "notes": ["A Bader charge is not an oxidation state: in a salt it's usually smaller, and in an alloy it also counts how the atoms share the space.", "Our own script averages the atoms' charges, and gives any maximum of the density on a bond between two like atoms of a non-metal or metalloid to those atoms.", "Electrons between the atoms, as in an electride, count as an atom's unless the density has a maximum there."], "caution": "The crystal's structure or ground state is in some doubt; see the notes after the results.", "structure": {"cell": {"a": 6.334}, "sites": [["Sc", "4a", 0, 0, 0], ["Ni", "4c", 0.25, 0.25, 0.25], ["Rh", "4d", 0.75, 0.75, 0.75], ["In", "4b", 0.5, 0.5, 0.5]], "relaxed_in": "r²SCAN", "starting_structure": "a calculated one from the Open Quantum Materials Database"}, "values": {"mean_charges_e": {"Sc": 1.57, "Ni": -0.57, "Rh": -1.23, "In": 0.23}, "mean_basin_volumes_Å3": {"Sc": 10.1, "Ni": 15.6, "Rh": 20.7, "In": 17.1}}, "ground_state": {"method": "r²SCAN", "program": "our DFT code", "energy_above_hull_meV_per_atom": 54, "magnetic_order": "ferromagnetic", "kind_of_order_is_decided_in_this_method": false}, "notes_on_the_results": {"notes": ["The remaining notes are on the crystal's structure and ground state.", "The magnetic order is undecided, since the lowest states are too close to rank with confidence. DFT often gives a metal weak moments that the real one lacks, so this one's may not be real."]}, "run_times": {"this_property": ["Our DFT code, r²SCAN single point with Bader charges (4 atoms, 15×15×15 k-mesh, spin-polarised): 59 s on 4 vCPUs (AMD EPYC)."]}}